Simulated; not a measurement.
{"formula": "Lu3AlO6", "space_group": "Cmc2_1", "property": "point defect", "of": {"defect": "Si on Al's site"}, "method": {"name": "HSE06 supercell at one k-point, with the atoms held where r²SCAN left them after a search in PBEsol, and corrected for its size", "program": "VASP 6.6.1, with our DFT code for the band gap and the permittivities, and pydefect 0.10.1 for the correction"}, "notes": ["Charges from +1 to −1 were calculated, in a supercell of 80 atoms whose images lie 10.1 Å apart. There, at one mean-value k-point, away from Γ, VASP relaxed eleven defect structures with PBEsol, and then, with r²SCAN, the best at each charge that the defect held. A relaxation stops, often at its first step in the second functional, once it is predicted to gain under 4 meV more in the first or 8 meV in the second, and that gain is counted. One that runs out of steps may have up to 50 meV left. The size correction (after Kumagai and Oba) uses a static permittivity of 12.8 to 13.6 by axis.", "Only the nearest neighbours are listed, so longer bonds may be left out.", "The remaining notes are on the crystal's structure and ground state.", "The gap in r²SCAN is typically 20 to 30% too narrow, by our tests."], "caution": "Some of these results are doubtful; see the notes after them.", "values": {"host_band_gap_eV": 5.79, "stable_charges": null, "transition_levels": [{"charges": "+1/-1", "above_valence_band_eV": null, "below_conduction_band_eV": null}]}, "structure": {"cell": {"a": 8.642, "b": 10.806, "c": 5.269}, "sites": [["Lu", "4a", 0, 0.1023, 0], ["Lu", "8b", 0.192, 0.3947, 0.0486], ["Al", "4a", 0, 0.3049, 0.5818], ["O", "4a", 0, 0.2852, 0.2499], ["O", "4a", 0, 0.4572, 0.7091], ["O", "8b", 0.1553, 0.2367, 0.7508], ["O", "8b", 0.1609, 0.0178, 0.2749]], "relaxed_in": "r²SCAN", "starting_structure": "a calculated one from the Materials Project"}, "ground_state": {"method": "r²SCAN", "program": "our DFT code", "energy_above_hull_meV_per_atom": 30, "magnetic_order": "none"}, "notes_on_the_results": {"notes": ["VASP then ran HSE06 on two of the defect's structures and on the perfect cell, with the atoms held. Those are the states that were stable in r²SCAN or might become so, and the hybrid hasn't tested any other charge. The valence-band top is the perfect cell's highest level, moved by r²SCAN's step from its k-point to the true top, and the gap of 5.8 eV is HSE06's by our DFT code.", "The study in r²SCAN has these doubts. At a charge of −1, but for the move of the conduction-band bottom to HSE06's, electrons are bound hardly more deeply than in the perfect crystal, if at all, and may lie on the host. So that charge isn't counted. Whether a charge more negative than +1 is stable isn't known, since that turns on an energy that this method can't give. The hybrid ran only on its structures, so a level beside a charge of −1 isn't settled here either.", "As the Fermi level rises through the gap, the defect's charge seems to go from +1 to −1. (+1/−1) isn't settled: at a charge of 0, the search for a trapped electron found only one that has at most a quarter of its orbital on any one atom, and whose depth this method can't give. Such a carrier can still be a small polaron that one atom shares with its neighbours. By r²SCAN or r²SCAN+rVV10, with the self-interaction taken out, most that we examined had over two thirds of their orbital on seven atoms. Whatever that state's energy, the charges +1 and −1 cross 5.26 eV above the valence-band top and 0.53 eV below the conduction-band bottom, so the donor level is at least that deep. The charge of −1 may not be stable at all, since the state at a charge of 0 may lie lower.", "Counting from the valence-band top, the study from r²SCAN's energies, in the same gap, has (+1/−1) unsettled at 5.16 eV. Not all of that study's levels are settled.", "At a charge of +1, it has 4 O at 1.64 Å, where Al had 4 O at 1.77 Å. At a charge of −1, it has 3 O at 1.71 Å, where Al had 4 O at 1.77 Å (of which 1 O is now 3.03 Å away), and lies 0.9 Å off the site.", "HSE06 often makes so wide a gap too narrow, by a few tenths of an eV or, in the widest, by over 2 eV, so levels may lie further from one edge or both than is given, and one just inside the true gap may be missed."], "on_the_method": {"known_error": "Twenty donors' levels were 0.13 eV from measured ones on average, but the eight deeper than 0.1 eV were 0.3 off and the worst 1.2."}}, "run_times": {"this_property": ["Our DFT code, r²SCAN single point (20 atoms, 48 k-points): 12 s on 4 vCPUs (AMD EPYC).", "Our DFT code, HSE06 single point with band energies (20 atoms, 36 k-points, bands at 1 k-point): 77 s on 16 vCPUs (AMD EPYC).", "Our DFT code, r²SCAN single point with band energies (20 atoms, 90 k-points, bands at 4 k-points): 28 s on 4 vCPUs (AMD EPYC).", "Our DFT code, r²SCAN DFPT Γ-point phonons, permittivity and Born charges with their ground state (20 atoms, 48 k-points, further k-points of its own for the field's response): 64 s on 16 vCPUs (AMD EPYC).", "pydefect, finite-size charge corrections, 20 runs: 2 to 7 s each on 4 vCPUs, summing to 66 s.", "Its runs, timed or not, include those on the perfect crystal, and the semilocal search for the defect's structures."]}}